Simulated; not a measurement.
{"formula": "InF3", "space_group": "Pm-3m", "property": "electric field gradients and quadrupole couplings", "method": {"name": "r²SCAN", "program": "dft", "known_error": "In our tests on 74 crystals, 83 quadrupole couplings of various elements lay typically 10% from the measured ones, and within 25% four times in five, though small ones can be far off."}, "notes": ["The gradients are for atoms at rest. Vzz is the tensor's principal value of largest size.", "Spin–orbit coupling is left out, which can move the gradients at and beside In. In our tests it moved some heavy elements' by next to nothing, and Bi's in Bi₂Se₃ by over half.", "The remaining notes are on the crystal's structure and ground state.", "The gap of a halide in r²SCAN is typically 25 to 35% too narrow, by our tests."], "structure": {"cell": {"a": 4.136}, "sites": [["In", "1a", 0, 0, 0], ["F", "3d", 0.5, 0, 0]], "relaxed_in": "r²SCAN", "starting_structure": "a calculated one from the Open Quantum Materials Database"}, "values": {"sites": {"In": {"Vzz_1e21_V_per_m2": 0.0}, "F": {"Vzz_1e21_V_per_m2": 14.2, "asymmetry": 0.0, "Vzz_axis": "along ⟨100⟩ (towards a neighbouring In)"}}}, "ground_state": {"method": "r²SCAN", "program": "dft", "energy_above_hull_meV_per_atom": 18, "magnetic_order": "none"}, "notes_on_the_results": {"notes": ["Among the atoms of F, Vzz lies along 3 different directions.", "By Löwdin's projections, F's p orbital along the axis of Vzz holds 1.75 electrons, and the two across it 1.95 each on average. These counts move charge from anions to cations, so they compare only between sites with like neighbours, and to about 0.03 electron. In our tests an imbalance of under 0.2 electron followed the gradient poorly.", "The remaining notes are on the crystal's structure and ground state.", "The crystal's relaxation began in space group R-3m with 4 atoms in the primitive cell, and ended within 0.03 Å of the higher symmetry of space group Pm-3m.", "The crystal lies 18 meV per atom above another structure of this formula, a measured one (COD 1535574) in space group R-3c."]}, "run_times": {"this_property": ["r²SCAN single point with electric field gradients (4 atoms, 9×9×9 k-mesh): 3 s on 4 vCPUs (AMD EPYC).", "r²SCAN single point (4 atoms, 9×9×9 k-mesh): 3 s on 4 vCPUs (AMD EPYC).", "Together these used 24 vCPU-seconds."]}}